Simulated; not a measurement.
{"material": "amorphous Ti₆₂Ta₂₃Sc₁₀Zr₅ oxide", "nominal_atomic_percent": {"O": 67.37, "Sc": 3.26, "Ta": 7.5, "Ti": 20.23, "Zr": 1.63}, "how_its_cells_were_made": "The learned potential PET-MAD-S 1.6 cooled 6 melts of about 99 atoms (starting temperature 2800 to 3400 K) at 61 to 74 K/ps, with its pressure corrected to DFT's, to 45% of their starting temperature, and then to 300 K in a few ps. VASP, in r²SCAN+rVV10 without spin, then relaxed each glass's atoms and volume at 0 K. Springs kept the hot anions from pairing. So fast a quench leaves more disorder than a real glass has, and the composition may really crystallise or unmix.", "cell": "Number 1 of 6. One cell's values scatter about the glass's.", "atoms_in_the_cell": {"O": 66, "Sc": 3, "Ta": 7, "Ti": 20, "Zr": 2}, "structure": {"method": "A learned potential's quench, last relaxed in r²SCAN+rVV10 by our DFT code.", "cubic_cell_side_angstrom": 10.524, "positions_angstrom": {"O": [[8.87, 9.94, 3.26], [5.03, 7.99, 2.86], [10.34, 5.13, 5.77], [1.67, 1.11, 2.01], [0.1, 2.44, 6.35], [3.29, 7.18, 10.14], [6.63, 10.06, 4.52], [4.12, 4.77, 10.02], [5.23, 7.89, 5.45], [10.18, 1.51, 3.67], [3.1, 1.24, 8.08], [9.17, 4.01, 0.49], [7.13, 6.64, 3.66], [2.35, 6.72, 4.5], [4.67, 2.77, 6.11], [8.27, 3.12, 4.79], [6.18, 6.34, 1.17], [1.58, 6.76, 1.78], [0.94, 10.41, 6.99], [6.55, 4.34, 2.49], [10.5, 6.99, 3.8], [2.22, 3.69, 0.87], [3.85, 5.55, 2.2], [8.98, 6.47, 1.34], [0.86, 5.51, 10.26], [5.58, 4.58, 7.59], [0.85, 4.11, 3.16], [2.42, 4.42, 5.3], [7.12, 5.25, 9.5], [2.67, 3.86, 8.02], [8.65, 8.9, 7.57], [5.48, 5.19, 4.92], [3.08, 8.79, 7.86], [6.68, 10.46, 7.18], [9.05, 0.46, 5.67], [3.75, 2.97, 3.14], [4.47, 0.26, 5.76], [6.59, 7.35, 7.5], [4.62, 9.6, 0.7], [1.04, 2.3, 9.51], [9.65, 0.9, 1.03], [0.94, 7.77, 6.74], [7.6, 9.74, 9.89], [8.16, 2.05, 9.27], [2.98, 8.96, 4.83], [7.42, 2.85, 7.03], [0.72, 9.74, 4.18], [10.49, 8.67, 1.84], [6.02, 2.29, 4.15], [4.36, 0.4, 3.12], [2.21, 1.61, 4.75], [5.64, 7.95, 9.71], [2.56, 9.13, 2.16], [7.75, 5.15, 6.11], [10.45, 7.88, 9.5], [7.13, 1.27, 1.99], [3.7, 6.33, 7.16], [9.54, 4.17, 8.3], [4.1, 1.74, 0.73], [8.23, 7.98, 5.27], [10.24, 10.44, 9.07], [6.5, 3.35, 0.29], [7.44, 8.67, 1.68], [5.02, 10.05, 8.73], [5.28, 2.28, 8.76], [2.36, 10.22, 10.11]], "Sc": [[5.19, 6.16, 8.86], [3.36, 2.85, 9.67], [7.94, 1.22, 3.78]], "Ta": [[0.55, 0.86, 5.33], [3.66, 4.46, 6.65], [9.29, 3.75, 6.42], [6.8, 3.4, 8.84], [6.8, 6.72, 5.67], [1.6, 8.16, 3.43], [2.77, 5.62, 0.66]], "Ti": [[7.85, 9.75, 5.92], [5.53, 5.85, 2.95], [7.51, 4.94, 0.83], [6.71, 9.05, 8.5], [4.84, 0.87, 7.49], [3.32, 0.15, 1.5], [2.01, 2.86, 2.54], [1.45, 0.69, 8.77], [1.0, 5.38, 4.44], [0.01, 7.13, 0.65], [8.79, 0.57, 10.02], [3.69, 8.94, 9.6], [4.07, 1.69, 4.59], [10.41, 0.08, 2.43], [2.72, 7.82, 6.38], [4.87, 9.25, 4.31], [6.52, 3.58, 5.48], [10.49, 3.92, 9.84], [10.39, 8.78, 7.93], [5.88, 8.24, 1.17]], "Zr": [[8.72, 7.91, 3.09], [5.65, 2.44, 1.96]]}}, "density": {"method": "The volume that VASP's r²SCAN+rVV10 gave after the learned potential's quench.", "known_error": "It was 4% from the measured density (root mean square) in 45 oxide glasses and dense films.", "g_per_cm3": 5.13}, "thermal_conductivity": {"method": "Calculated by the harmonic theory of Allen and Feldman, in r²SCAN+rVV10 without spin, by our plane-wave PAW DFT code. That relaxed the cell's atoms again at its volume, to 0.003 eV/Å, and found its force constants by perturbation theory, at 500 eV and Γ. They were interpolated to 4×4×4 wavevectors, with the long-ranged forces of the Born charges. A mode's diffusivity sums its couplings to the others by the heat flux, and we gave that sum's delta function a Gaussian's standard deviation of 1.2 meV, which is four spacings of the lower half of the modes. The modes have Bose–Einstein statistics, and the structure is frozen at every temperature. Anharmonicity, the long free paths of sound waves, any electrons' heat and a film's interfaces are left out.", "known_error": "It usually reads low, and it failed its check on films. For about 55 bulk oxide glasses at room temperature, it gave a median 0.8 of the measured value, and 0.65 to 1.1 for eight in ten. About a quarter of those were measured as diffusivities, which we multiplied by our own heat capacities. For 19 oxide and nitride films the median was 0.8 too, but that range was 0.5 to 1.6, and it predicted the changes between one laboratory's films no better than assuming none. In–Zn and In–Ga–Zn oxides read 0.45 to 0.75, and no oxide of Hf or Zr could be checked. Other temperatures are nearly unchecked, and the cold values can be much lower still, as Si₃N₄'s was at 100 K.", "at_300_k_w_per_m_k": 1.04, "along_x_y_and_z_at_300_k_w_per_m_k": [0.976, 1.07, 1.06], "by_temperature_w_per_m_k": {"100 K": 0.454, "150 K": 0.671, "200 K": 0.833, "250 K": 0.95, "300 K": 1.04, "400 K": 1.14, "500 K": 1.21, "600 K": 1.24}}, "dielectric_response": {"method": "Perturbation theory in r²SCAN+rVV10 by our DFT code, on a shifted 2×2×2 mesh, with the ions' part from the harmonic modes at Γ. One soft mode can dominate that part in a cell.", "known_error": "These weren't themselves checked against measurements. In 356 oxide cells both constants were a median 2% above those of a method in VASP, whose static constant erred by about 25% against measured oxides. That one was 1.6 to 1.8 times too high for five of nine films with much La or Zr, and only 0.4 to 0.6 of the four highest measured constants, those of Nb₂O₅, SrTa₂O₆, LaLuO₃ and a bismuth borate.", "electronic_dielectric_constant": 5.21, "static_dielectric_constant": 27.2, "mean_born_charges_e": {"O": -2.66, "Sc": 4.04, "Ta": 6.68, "Ti": 5.32, "Zr": 5.19}}, "run_times": ["r²SCAN+rVV10 relaxation, perturbation theory with a field and Allen–Feldman sums in our DFT code (98 atoms): 514 s on 16 vCPUs (AMD EPYC)."]}